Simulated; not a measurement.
{"formula": "Y3ZnAl3Si2", "space_group": "P-62m", "property": "Bader charges", "method": {"name": "r²SCAN, with Bader's analysis of the density", "program": "our DFT code", "known_error": "In our tests on over 100 crystals, our DFT code's and VASP's mean charges of an element differed by 0.01 e in the median, and by about 0.3 e at most, in perchlorates, where our DFT code's match a calculation with all the electrons."}, "notes": ["A Bader charge is not an oxidation state: in a salt it's usually smaller, and in an alloy it also counts how the atoms share the space.", "Our own script averages the atoms' charges, and gives any maximum of the density on a bond between two like atoms of a non-metal or metalloid to those atoms.", "Electrons between the atoms, as in an electride, count as an atom's unless the density has a maximum there."], "structure": {"cell": {"a": 6.987, "c": 4.159}, "sites": [["Y", "3f", 0.4037, 0, 0], ["Zn", "1a", 0, 0, 0], ["Al", "3g", 0.7561, 0, 0.5], ["Si", "2d", "1/3", "2/3", 0.5]], "relaxed_in": "r²SCAN", "starting_structure": "a calculated one from the Alexandria database"}, "values": {"mean_charges_e": {"Y": 1.53, "Zn": -1.41, "Al": 0.48, "Si": -2.31}, "mean_basin_volumes_Å3": {"Y": 15.8, "Zn": 21.9, "Al": 15.7, "Si": 29.7}}, "ground_state": {"method": "r²SCAN", "program": "our DFT code", "energy_above_hull_meV_per_atom": 18, "magnetic_order": "none"}, "run_times": {"this_property": ["Our DFT code, r²SCAN single point with Bader charges (9 atoms, 588 k-points): 22 s on 4 vCPUs (AMD EPYC)."]}}